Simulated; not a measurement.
{"formula": "AmCm3(PO4)4", "space_group": "Cm", "property": "electric field gradients and quadrupole couplings", "method": {"name": "r²SCAN", "program": "dft", "known_error": "In our tests on 74 crystals, none a known magnet or with a U, 83 quadrupole couplings lay typically 10% from the measured ones, but small ones can be far off, and in four salts with nearly degenerate d orbitals Fe's Mössbauer splittings were mostly 1.6 to 3 times too large."}, "notes": ["The gradients are for atoms at rest. Vzz is the tensor's principal value of largest size. A coupling is the size of eQVzz/h, for the isotope's tabulated quadrupole moment Q (Stone, IAEA, INDC(NDS)-0833, 2021). A site's number counts its element's sites in the structure's order.", "Spin–orbit coupling is left out, which can move the gradients at and beside Am and Cm. In our tests it moved some heavy elements' by next to nothing, and Bi's in Bi₂Se₃ by over half.", "The gradients are those of the magnetic state, whose order, uneven filling of the orbitals or slight distortion can give a site a gradient or an asymmetry that the structure's symmetry forbids. Where it makes a site's atoms differ, the largest is given. An NQR line leaves out the hyperfine field of that order, which would split it.", "The remaining notes are on the crystal's structure and ground state.", "Nearly all the compounds of Am and Cm from which the hull is built are copies of like elements' compounds, so a missing competing phase is likelier than usual.", "A partly filled 5f shell has several states in r²SCAN, and a calculation can end in one that is up to 0.1 eV per atom above the lowest, with another gap and another ranking of the magnetic orders. In our tests against measurement, r²SCAN bound trivalent americium too weakly, by about 0.8 eV for each Am atom, and tetravalent by 0.4. So it can make americium divalent where it really isn't.", "The ground state's moments on americium are the spins alone, without the orbital moments that spin–orbit coupling brings. In trivalent americium, the usual kind, the orbital moment cancels the spin, so americium may really have no moment.", "r²SCAN puts the filled 5f levels of americium too high and the empty ones too low, so the real gap may be much wider than r²SCAN's, as it was by 1.5 to 2 eV in our tests of three dioxides.", "The ground state's band edges weren't searched for again with spin–orbit coupling, so its gap with that may be too wide. The ground state's two gaps alone don't show whether spin–orbit coupling has inverted the bands.", "With spin–orbit coupling a gap in r²SCAN is usually too narrow, unless the bands are inverted, so it needn't be nearer the real one than the gap without.", "r²SCAN can choose the wrong magnetic order, or give one to a crystal that really has none."], "caution": "Some of these results are doubtful; see the notes after them.", "structure": {"cell": {"a": 9.417, "b": 7.084, "c": 9.418, "beta": 97.54}, "sites": [["Am", "2a", 0.0004, 0, 0.0003], ["Cm", "2a", 0.1253, 0, 0.6253], ["Cm", "2a", 0.5001, 0, 0.5003], ["Cm", "2a", 0.6253, 0, 0.1254], ["P", "2a", 0.2505, 0, 0.2506], ["P", "2a", 0.3758, 0, 0.8749], ["P", "2a", 0.7499, 0, 0.7499], ["P", "2a", 0.8748, 0, 0.3757], ["O", "2a", 0.2133, 0, 0.8835], ["O", "2a", 0.2411, 0, 0.413], ["O", "2a", 0.3849, 0, 0.7124], ["O", "2a", 0.4129, 0, 0.2413], ["O", "2a", 0.7123, 0, 0.3849], ["O", "2a", 0.7408, 0, 0.9124], ["O", "2a", 0.8834, 0, 0.2132], ["O", "2a", 0.9124, 0, 0.7408], ["O", "4b", 0.1733, 0.3283, 0.6733], ["O", "4b", 0.1738, 0.1715, 0.1739], ["O", "4b", 0.4524, 0.1712, 0.9519], ["O", "4b", 0.4516, 0.3284, 0.4522]], "relaxed_in": "r²SCAN", "starting_structure": "a guess, made by putting other elements into another crystal's structure, with its cell estimated from like compounds, by learned potentials and a fit to DFT's volumes"}, "values": {"sites": {"Am": {"Vzz_1e21_V_per_m2": null}, "Cm1": {"Vzz_1e21_V_per_m2": null}, "Cm2": {"Vzz_1e21_V_per_m2": null}, "Cm3": {"Vzz_1e21_V_per_m2": null}, "P1": {"Vzz_1e21_V_per_m2": -0.82, "asymmetry": 0.14}, "P2": {"Vzz_1e21_V_per_m2": -0.9, "asymmetry": 0.01}, "P3": {"Vzz_1e21_V_per_m2": -0.82, "asymmetry": 0.13}, "P4": {"Vzz_1e21_V_per_m2": -0.85, "asymmetry": 0.04}, "O1": {"Vzz_1e21_V_per_m2": 9.07, "asymmetry": 0.14, "Vzz_axis": "along a (towards a neighbouring P)", "isotope": "17O", "quadrupole_coupling_size_MHz": 5.61, "highest_NQR_line_MHz": 1.68}, "O2": {"Vzz_1e21_V_per_m2": 9.02, "asymmetry": 0.14, "Vzz_axis": "along c (towards a neighbouring P)", "isotope": "17O", "quadrupole_coupling_size_MHz": 5.59, "highest_NQR_line_MHz": 1.67}, "O3": {"Vzz_1e21_V_per_m2": 9.02, "asymmetry": 0.14, "Vzz_axis": "along c (towards a neighbouring P)", "isotope": "17O", "quadrupole_coupling_size_MHz": 5.58, "highest_NQR_line_MHz": 1.67}, "O4": {"Vzz_1e21_V_per_m2": 9.03, "asymmetry": 0.14, "Vzz_axis": "along a (towards a neighbouring P)", "isotope": "17O", "quadrupole_coupling_size_MHz": 5.59, "highest_NQR_line_MHz": 1.67}, "O5": {"Vzz_1e21_V_per_m2": 9.03, "asymmetry": 0.14, "Vzz_axis": "along a (towards a neighbouring P)", "isotope": "17O", "quadrupole_coupling_size_MHz": 5.59, "highest_NQR_line_MHz": 1.67}, "O6": {"Vzz_1e21_V_per_m2": 8.96, "asymmetry": 0.15, "Vzz_axis": "along c (towards a neighbouring P)", "isotope": "17O", "quadrupole_coupling_size_MHz": 5.55, "highest_NQR_line_MHz": 1.66}, "O7": {"Vzz_1e21_V_per_m2": 9.07, "asymmetry": 0.15, "Vzz_axis": "along c (towards a neighbouring P)", "isotope": "17O", "quadrupole_coupling_size_MHz": 5.61, "highest_NQR_line_MHz": 1.68}, "O8": {"Vzz_1e21_V_per_m2": 8.96, "asymmetry": 0.15, "Vzz_axis": "along a (towards a neighbouring P)", "isotope": "17O", "quadrupole_coupling_size_MHz": 5.54, "highest_NQR_line_MHz": 1.66}, "O9": {"Vzz_1e21_V_per_m2": 9.03, "asymmetry": 0.15, "Vzz_axis": "towards a neighbouring P", "isotope": "17O", "quadrupole_coupling_size_MHz": 5.59, "highest_NQR_line_MHz": 1.67}, "O10": {"Vzz_1e21_V_per_m2": 8.94, "asymmetry": 0.16, "Vzz_axis": "towards a neighbouring P", "isotope": "17O", "quadrupole_coupling_size_MHz": 5.53, "highest_NQR_line_MHz": 1.65}, "O11": {"Vzz_1e21_V_per_m2": 9.07, "asymmetry": 0.14, "Vzz_axis": "towards a neighbouring P", "isotope": "17O", "quadrupole_coupling_size_MHz": 5.61, "highest_NQR_line_MHz": 1.68}, "O12": {"Vzz_1e21_V_per_m2": 9.05, "asymmetry": 0.14, "Vzz_axis": "towards a neighbouring P", "isotope": "17O", "quadrupole_coupling_size_MHz": 5.6, "highest_NQR_line_MHz": 1.67}}}, "ground_state": {"method": "r²SCAN", "program": "dft", "energy_above_hull_meV_per_atom": 14, "magnetic_order": "ferrimagnetic"}, "notes_on_the_results": {"notes": ["In 10²¹ V/m², Vzz comes out as −9.94 (asymmetry 0.92) at Am, −18.9 (asymmetry 0.07) at Cm1, −18.4 (asymmetry 0.11) at Cm2 and −20.0 (asymmetry 0.07) at Cm3. That isn't given as a value, since the f shell may be partly filled, and this calculation can't be relied on for which of its orbitals are filled.", "By Löwdin's projections, O1's p orbital along the axis of Vzz holds 1.54 electrons, and the two across it 1.76 each on average; O11's p orbital along the axis of Vzz holds 1.54 electrons, and the two across it 1.76 each on average; O7's p orbital along the axis of Vzz holds 1.54 electrons, and the two across it 1.76 each on average. These counts move charge from anions to cations, so they compare only between sites with like neighbours, and to about 0.03 electron. In our tests such counts followed large changes of a gradient, but not always those of about 10%.", "Where the asymmetry is near 1, Vzz's sign and axis say little.", "The remaining notes are on the crystal's structure and ground state.", "Its opposed Am and Cm moments are equal, as in an antiferromagnet, and it counts as ferrimagnetic only because the cell that was calculated lacks the symmetry that relates their sites in the structure that is given.", "In its magnetic order, a distortion shifts atoms by up to 0.02 Å, which is averaged out in the structure that is given."]}, "run_times": {"this_property": ["r²SCAN single point with electric field gradients (48 atoms, 64 k-points, spin-polarised): 15 min on 16 vCPUs (Intel Xeon).", "r²SCAN single point (48 atoms, 64 k-points, spin-polarised): 21 min on 16 vCPUs (Intel Xeon).", "Together these used 9.4 vCPU-hours."]}}